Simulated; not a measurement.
{"formula": "Y3Rh2Ir7", "space_group": "R-3m", "property": "electric field gradients and quadrupole couplings", "method": {"name": "r²SCAN", "program": "dft", "known_error": "These runs use's own PAW data, which differ from the ground state's."}, "notes": ["The gradients are for atoms at rest. Vzz is the tensor's principal value of largest size. A coupling is the size of eQVzz/h, for the isotope's tabulated quadrupole moment Q (Stone, IAEA, INDC(NDS)-0833, 2021). A site's number counts its element's sites in the structure's order.", "Spin–orbit coupling is left out, which can move the gradients at and beside Ir. In our tests it moved some heavy elements' by next to nothing, and Bi's in Bi₂Se₃ by over half."], "caution": "Some of these results are doubtful; see the notes after them.", "structure": {"cell": {"a": 5.259, "c": 26.166}, "sites": [["Y", "3a", 0, 0, 0], ["Y", "6c", 0, 0, 0.1393], ["Rh", "6c", 0, 0, 0.3328], ["Ir", "3b", 0, 0, 0.5], ["Ir", "18h", 0.167, 0.833, 0.2513]], "relaxed_in": "r²SCAN", "starting_structure": "a guess, made by putting other elements into another crystal's structure, and relaxing or resizing it with learned potentials"}, "values": {"sites": {"Y1": {"Vzz_1e21_V_per_m2": 7.57, "asymmetry": 0.0}, "Y2": {"Vzz_1e21_V_per_m2": 2.41, "asymmetry": 0.0}, "Rh": {"Vzz_1e21_V_per_m2": -2.2, "asymmetry": 0.0}, "Ir1": {"Vzz_1e21_V_per_m2": -16.3, "asymmetry": 0.0, "Vzz_axis": "along c", "isotope": "191Ir", "quadrupole_coupling_size_MHz": 322, "highest_NQR_line_MHz": 161}, "Ir2": {"Vzz_1e21_V_per_m2": -16.2, "asymmetry": 0.21, "Vzz_axis": "at 35° to its shortest bond (to Ir)", "isotope": "191Ir", "quadrupole_coupling_size_MHz": 320, "highest_NQR_line_MHz": 161}}}, "ground_state": {"method": "r²SCAN", "program": "dft", "energy_above_hull_meV_per_atom": 0, "magnetic_order": "none"}, "notes_on_the_results": {"notes": ["By Löwdin's projections in the DFT code, Ir1's d orbitals hold 7.97 electrons, and dxy + dx²−y² − (dxz + dyz)/2 − dz² is +0.28, with z along the axis of Vzz; Ir2's d orbitals hold 7.94 electrons, and dxy + dx²−y² − (dxz + dyz)/2 − dz² is +0.23, with z along the axis of Vzz. These counts move charge from anions to cations, so they compare only between sites with like neighbours, and to about 0.03 electron. A positive imbalance makes Vzz more positive, but uneven p orbitals, which aren't counted, often outweigh it.", "The gradient at Ir1 and Ir2 is less sure than the known error says.", "At Y1, Y2 and Rh, a coarser mesh of k-points may change the gradient by up to a quarter, or by 0.04 × 10²¹ V/m² where it is small."]}, "run_times": {"this_property": ["r²SCAN single point with electric field gradients (12 atoms, 864 k-points): 2.0 min on 4 vCPUs (Intel Xeon).", "r²SCAN single point with electric field gradients on a coarser k-mesh as a check (12 atoms, 500 k-points): 52 s on 4 vCPUs (Intel Xeon).", "r²SCAN single point (12 atoms, 500 k-points): 39 s on 4 vCPUs (AMD EPYC).", "Together these used 14 vCPU-minutes."]}}